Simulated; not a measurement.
{"material": "amorphous Ag₁₁Se₆₀S₂₉", "nominal_atomic_percent": {"Ag": 11.0, "S": 29.0, "Se": 60.0}, "how_its_cells_were_made": "The learned potential PET-MAD-S 1.6 cooled 6 melts of about 100 atoms (starting temperature 800 to 1000 K) at 9.2 to 11 K/ps, under 1 GPa and with its pressure corrected to DFT's, to 45% of their starting temperature, and then to 300 K in a few ps. VASP, in r²SCAN+rVV10 without spin, then relaxed each glass's atoms and volume at 0 K. The melts were cooled under a load, which was chosen to bring six trial glasses near their measured densities. So fast a quench leaves more disorder than a real glass has, and the composition may really crystallise or unmix.", "cell": "Number 6 of 6. One cell's values scatter about the glass's.", "atoms_in_the_cell": {"Ag": 12, "S": 30, "Se": 62}, "structure": {"method": "A learned potential's quench, last relaxed in r²SCAN+rVV10 by our DFT code.", "cubic_cell_side_angstrom": 14.159, "positions_angstrom": {"Ag": [[13.73, 4.94, 4.08], [10.82, 10.78, 7.68], [3.76, 3.25, 10.3], [3.96, 5.56, 12.26], [9.59, 9.55, 4.04], [7.4, 9.51, 9.67], [5.65, 8.94, 12.34], [4.37, 9.84, 5.16], [6.33, 11.14, 7.01], [2.49, 6.98, 7.74], [0.58, 12.59, 9.96], [12.79, 6.75, 6.21]], "S": [[8.62, 11.91, 12.6], [9.31, 12.17, 10.76], [13.36, 3.21, 1.34], [6.57, 9.13, 1.9], [0.22, 13.04, 4.03], [13.16, 5.19, 1.78], [6.29, 2.95, 5.09], [3.87, 6.74, 3.84], [13.26, 8.28, 1.33], [11.74, 3.43, 10.69], [9.82, 5.18, 12.89], [5.86, 13.14, 5.15], [3.04, 9.14, 12.95], [8.05, 9.85, 0.65], [8.5, 10.3, 6.3], [13.07, 10.13, 2.3], [1.66, 4.54, 6.94], [11.84, 2.83, 14.13], [12.44, 12.73, 13.47], [6.45, 2.0, 6.84], [11.22, 12.84, 5.79], [13.68, 13.54, 0.66], [7.45, 0.53, 13.68], [6.73, 4.98, 5.57], [9.43, 6.67, 11.55], [13.87, 4.41, 6.4], [13.23, 11.27, 8.66], [2.81, 5.66, 10.0], [9.65, 10.28, 9.94], [12.36, 0.19, 6.59]], "Se": [[7.5, 7.9, 3.45], [10.58, 1.33, 0.95], [13.12, 10.61, 12.84], [9.62, 6.97, 7.24], [9.84, 1.17, 8.84], [3.06, 3.74, 5.36], [2.59, 4.97, 3.41], [1.79, 4.85, 13.69], [13.61, 9.85, 4.4], [0.5, 9.94, 7.66], [5.67, 5.51, 7.39], [12.67, 13.41, 2.72], [6.98, 13.49, 1.37], [0.81, 0.97, 4.59], [0.26, 6.21, 12.47], [3.92, 11.52, 1.21], [9.01, 13.11, 2.41], [3.98, 1.01, 2.66], [6.37, 3.64, 10.8], [9.76, 3.3, 11.68], [2.06, 13.88, 11.5], [2.56, 11.22, 13.34], [10.39, 5.86, 5.25], [7.04, 2.59, 0.1], [9.12, 13.63, 5.68], [14.09, 7.76, 8.24], [9.3, 2.45, 2.56], [11.39, 4.98, 9.14], [11.26, 9.31, 12.71], [3.72, 14.08, 7.81], [6.27, 11.5, 12.5], [7.04, 1.4, 10.48], [4.81, 0.34, 10.9], [0.67, 5.23, 10.39], [11.25, 7.93, 0.62], [10.1, 3.54, 5.95], [3.11, 8.11, 0.96], [11.13, 2.59, 4.16], [4.38, 2.2, 7.77], [7.73, 8.29, 6.88], [1.55, 1.96, 10.9], [4.01, 0.61, 0.36], [7.3, 5.0, 9.1], [9.7, 10.8, 1.75], [3.42, 9.12, 9.12], [11.68, 9.06, 5.56], [11.97, 0.16, 8.75], [5.38, 8.02, 9.81], [11.37, 6.97, 10.45], [5.61, 12.32, 10.43], [8.6, 13.49, 7.97], [4.67, 2.69, 13.72], [3.68, 13.7, 5.49], [6.19, 6.48, 13.04], [1.69, 1.73, 2.6], [3.88, 10.9, 7.62], [2.74, 7.91, 5.32], [2.48, 9.95, 2.19], [6.01, 5.61, 1.11], [5.82, 11.39, 3.77], [0.89, 2.76, 13.19], [8.04, 5.9, 2.17]]}}, "density": {"method": "The volume that VASP's r²SCAN+rVV10 gave after the learned potential's quench.", "known_error": "It was about 4% under the measured density in 32 chalcogenide glasses and films.", "g_per_cm3": 4.18}, "thermal_conductivity": {"method": "Calculated by the harmonic theory of Allen and Feldman, in r²SCAN+rVV10 without spin, by our plane-wave PAW DFT code. That relaxed the cell's atoms again at its volume, to 0.003 eV/Å, and found its force constants by perturbation theory, at 420 eV and Γ. They were interpolated to 4×4×4 wavevectors. The long-ranged forces of the Born charges are left out in this cell, where the filled and empty levels at that k-point, which may be a defect's, lie within 0.5 eV, and the levels there are smeared by 0.05 eV. A mode's diffusivity sums its couplings to the others by the heat flux, and we gave that sum's delta function a Gaussian's standard deviation of 0.38 meV, which is four spacings of the lower half of the modes. The modes have Bose–Einstein statistics, and the structure is frozen at every temperature. Anharmonicity, the long free paths of sound waves, any electrons' heat and a film's interfaces are left out.", "known_error": "It usually reads low, and it failed its check on changes. For about 35 chalcogenide glasses and films at room temperature, it gave a median of about 0.75 of the measured value, and 0.6 to 1.15 for eight in ten. Most bulk selenides read about 0.7, as did Ge₂Sb₂Te₅, the best-measured film, while one laboratory's films and two Te-rich glasses mostly read high. It followed the changes among bulk Ge–Ga–Se glasses, but among like tellurides it did worse than assuming none. Other temperatures are unchecked, and many such glasses soften or crystallise below 600 K.", "at_300_k_w_per_m_k": 0.143, "along_x_y_and_z_at_300_k_w_per_m_k": [0.133, 0.156, 0.14], "by_temperature_w_per_m_k": {"100 K": 0.133, "150 K": 0.139, "200 K": 0.141, "250 K": 0.143, "300 K": 0.143, "400 K": 0.144, "500 K": 0.144, "600 K": 0.144}}, "run_times": ["r²SCAN+rVV10 relaxation, perturbation theory and Allen–Feldman sums in our DFT code (104 atoms): 3,284 s on 16 vCPUs (AMD EPYC)."]}